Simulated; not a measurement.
{"formula": "Y2Co17", "space_group": "R-3m", "property": "surface energy and work function", "of": {"face": "(1 0 -1 1)", "terminations": ["Co, with YCo2 at 0.97 Å beneath it as cut", "YCo2, with 2 Co at 0.32 Å beneath it as cut"]}, "method": {"name": "r²SCAN on a slab", "program": "dft", "known_error": "In our r²SCAN tests on four faces of Fe and Ni, work functions were 0.25 to 1.0 eV too low, and Fe's mean surface energy matched measurement; other magnets' are untested."}, "notes": ["The slab was started in the crystal's magnetic order, and no other was tried at the face.", "The surface stress is rough: in our test on one face of a metal, it went from 0.8 to 1.9 N/m with the mesh and the thickness.", "The moments are sizes, for each element's outermost atoms, however deep those lie. Each is within a sphere whose radius is about 0.4 of its atom's shortest bond, so a change in that bond at the face changes the value by that alone.", "The cut breaks 28.4 Co–Co (2.37 to 2.56 Å) and 28.4 Y–Co (2.95 to 3.21 Å) bonds per nm², for the two new faces together.", "The slab's two sides differ, so its energy and stress are their means, and any pair of numbers is in the order of the terminations.", "The slab is bare and stoichiometric. A learned potential (PET-OMat) chose its cut and starting positions, from which r²SCAN relaxed it, with its middle held. A reconstruction may have been missed, and no other thickness was tried.", "The remaining notes are on the crystal's structure and ground state.", "r²SCAN can give a metal moments that are too large, or that the real one lacks, and can choose the wrong order."], "values": {"mean_surface_energy_J_per_m2": 2.03, "work_function_eV": [3.94, 3.77], "mean_tensile_surface_stress_averaged_over_directions_N_per_m": 1.5, "outer_atoms_move_out_from_slab_middle_A": [{"Co": -0.12}, {"Y": 0.03, "Co": -0.13}], "moment_within_spheres_of_topmost_atoms_μB": [{"Co": 2.06}, {"Co": 2.02}], "their_moment_within_spheres_in_the_crystal_μB": [{"Co": 1.9}, {"Co": 1.88}]}, "structure": {"cell": {"a": 8.266, "c": 12.099}, "sites": [["Y", "6c", 0, 0, 0.3437], ["Co", "6c", 0, 0, 0.0943], ["Co", "9d", 0.5, 0, 0.5], ["Co", "18f", 0.2904, 0, 0], ["Co", "18h", 0.1653, 0.8347, 0.1774]], "relaxed_in": "r²SCAN", "starting_structure": "a calculated one from the Materials Project", "slab": {"atoms": 38, "thickness_A": 12.3, "surface_cell": {"a": 6.25, "b": 6.25, "gamma": 97.2}}}, "ground_state": {"method": "r²SCAN", "program": "dft", "energy_above_hull_meV_per_atom": 0, "magnetic_order": "ferromagnetic"}, "notes_on_the_results": {"notes": ["Another cut of this face gives 2.03 J/m²."]}, "run_times": {"this_property": ["The learned potential PET-OMat, first guess at the structure, which DFT may not use (19 atoms): 8 s on 4 vCPUs (Intel Xeon).", "The learned potential PET-OMat, screening and relaxations of candidate slabs, 3 runs (at most 96 atoms): from 56 s (1 face) to 4.7 min (12 faces) on 16 vCPUs, summing to 6.6 min.", "r²SCAN relaxation in a fixed cell, 2 runs (spin-polarised, cell with vacuum): 2.6 min (38 atoms, 36 k-points, 6 steps) and 7.4 min (57 atoms, 30 k-points, 5 steps) on 16 vCPUs.", "r²SCAN relaxation in a fixed cell (76 atoms, 18 k-points, spin-polarised, cell with vacuum, 6 steps): 14 s on one H100 GPU.", "r²SCAN single point, 3 runs (spin-polarised): from 7 s (19 atoms, 891 k-points) to 10 s (38 atoms, 81 k-points, cell with vacuum) on one H100 GPU, summing to 26 s.", "r²SCAN single point, 4 runs (spin-polarised): from 3.8 min (19 atoms, 945 k-points) to 9.2 min (38 atoms, 495 k-points) on 16 vCPUs, summing to 25 min.", "r²SCAN relaxation in a fixed cell, 3 runs (57 atoms, spin-polarised, cell with vacuum): from 3.1 min (24 k-points, 6 steps) to 10 min (24 k-points, 8 steps) on 16 vCPUs, summing to 21 min.", "r²SCAN single point, 3 runs (57 atoms, spin-polarised, cell with vacuum): from 6.9 min (63 k-points) to 12 min (54 k-points) on 16 vCPUs (Intel Xeon), summing to 28 min.", "Together these used 24 vCPU-hours and 40 s of an H100.", "These runs were for 6 cuts of its faces together."]}}